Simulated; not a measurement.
{"formula": "C11H15N3O3", "space_group": "P-1", "property": "band gap", "method": {"name": "HSE06, without phonons or spin–orbit coupling, but for the values that name the coupling", "program": "dft", "known_error": ""}, "notes": ["Coordinates of k are in the reciprocal axes of the conventional cell."], "structure": {"cell": {"a": 6.797, "b": 7.472, "c": 12.795, "alpha": 89.12, "beta": 74.72, "gamma": 64.46}, "sites": [["C", "2i", 0.0953, 0.1255, 0.1424], ["C", "2i", 0.1354, 0.2529, 0.6856], ["C", "2i", 0.1514, 0.1988, 0.4976], ["C", "2i", 0.2322, 0.0491, 0.6937], ["C", "2i", 0.2397, 0.2675, 0.9871], ["C", "2i", 0.2505, 0.989, 0.5063], ["C", "2i", 0.2908, 0.9155, 0.604], ["C", "2i", 0.303, 0.8611, 0.413], ["C", "2i", 0.3926, 0.3583, 0.9322], ["C", "2i", 0.3919, 0.238, 0.143], ["C", "2i", 0.3931, 0.6966, 0.6122], ["H", "2i", 0.0215, 0.4746, 0.5881], ["H", "2i", 0.0653, 0.7535, 0.8101], ["H", "2i", 0.0622, 0.0452, 0.0841], ["H", "2i", 0.0925, 0.331, 0.8365], ["H", "2i", 0.1722, 0.0253, 0.1982], ["H", "2i", 0.2603, -0.0014, 0.7703], ["H", "2i", 0.2683, 0.6405, 0.6129], ["H", "2i", 0.3108, 0.5162, 0.9643], ["H", "2i", 0.3658, 0.3926, 0.1453], ["H", "2i", 0.3423, 0.2067, 0.2267], ["H", "2i", 0.4165, 0.3474, 0.8446], ["H", "2i", 0.447, 0.6611, 0.6858], ["H", "2i", 0.4282, 0.8612, 0.8951], ["H", "2i", 0.4414, 0.7118, 0.0526], ["H", "2i", 0.4597, 0.3845, 0.4577], ["O", "2i", 0.0713, 0.3922, 0.7649], ["O", "2i", 0.1087, 0.2754, 0.4139], ["O", "2i", 0.1023, 0.2515, 0.9428], ["N", "2i", 0.1029, 0.3203, 0.5903], ["N", "2i", 0.2494, 0.2063, 0.0849], ["N", "2i", 0.3438, 0.7568, 0.336]], "relaxed_in": "r²SCAN+rVV10", "starting_structure": "a measured one from the Crystallography Open Database"}, "values": {"band_gap_eV": 3.8, "gap_type": "direct", "valence_top_at": "Γ", "conduction_bottom_at": "Γ", "least_direct_gap_eV": 3.8, "band_gap_with_spin_orbit_eV": 3.8}, "ground_state": {"method": "r²SCAN+rVV10", "program": "dft", "energy_above_hull_meV_per_atom": 161, "band_gap_eV": 3.06, "magnetic_order": "none"}, "notes_on_the_results": {"notes": ["The valence bands are as high at the zone-boundary point k = (0, 0, 0.5), to within 0.01 eV.", "Spin–orbit coupling doesn't change the gap in r²SCAN on this structure, and so is taken not to change HSE06's.", "The remaining notes are on the crystal's structure and ground state.", "Its volume ends 7% smaller than in the measured structure from which it began. The calculation leaves out thermal and zero-point expansion."]}, "run_times": {"this_property": ["HSE06 single point with band energies (64 atoms, 12 k-points, bands at 6 k-points): 16 s on 16 vCPUs (AMD EPYC).", "r²SCAN single point, 2 runs (64 atoms): 11 s (24 k-points) and 34 s (90 k-points) on 16 vCPUs (Intel Xeon).", "r²SCAN single point with band energies, 2 runs (64 atoms, 24 k-points): 7 s (bands at 29 k-points) and 34 s (bands at 89 k-points) on 16 vCPUs.", "r²SCAN+SOC single point with band energies (64 atoms, 24 k-points, with a search for the band edges over many further k-points): 15 s on 16 vCPUs (AMD EPYC).", "Together these used 31 vCPU-minutes.", "Of these, the runs added for a study of the band edges with spin–orbit coupling (methods run: r²SCAN, r²SCAN+SOC) used 27 vCPU-minutes.", "A calculation may also rest on runs that weren't added for it."]}}